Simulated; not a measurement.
{"formula": "LuVO4", "space_group": "I4_1/amd", "property": "relaxed structure and ground state", "method": {"name": "B3LYP", "program": "dft", "in_general": "The crystal is relaxed with density functional theory in a plane-wave PAW code, using B3LYP, a hybrid functional that was fitted to molecules, with a fifth of exact exchange, with spin. DFT starts from a learned potential's guess (PET-MAD or PET-OMat) where that lies near the starting structure, and from the starting structure too where the guess goes far. A few collinear magnetic orders are tried wherever a moment survives, and the relaxation keeps the starting symmetry unless such an order lowers it. All this is at 0 K, for perfectly ordered crystals, without zero-point energy, spin–orbit coupling, a Hubbard U or long-range dispersion forces. Here r²SCAN relaxes each crystal first and searches its magnetic orders. B3LYP then relaxes it again on a coarser k-mesh, and its energy is corrected to the usual mesh by the change that r²SCAN shows between the two. In HSE06, where we tested it, that leaves an error of about 2 meV per atom in an insulator, and up to 20 in a metal. Where both functionals give a crystal no moments and a gap of over 0.15 eV, and r²SCAN shows that the coarser mesh displaces its structure, that is corrected in the same way."}, "structure": {"origin_choice": 2, "cell": {"a": 7.085, "c": 6.268}, "sites": [["Lu", "4a", 0, 0.75, 0.125], ["V", "4b", 0, 0.25, 0.375], ["O", "16h", 0, 0.0647, 0.2013]], "relaxed_in": "B3LYP", "starting_structure": "a measured one from the Crystallography Open Database", "before_relaxation": {"space_group": "I4_1/amd", "origin_choice": 2, "cell": {"a": 7.023, "c": 6.23}, "sites": [["Lu", "4a", 0, 0.75, 0.125], ["V", "4b", 0, 0.25, 0.375], ["O", "16h", 0, 0.0638, 0.2039]]}}, "values": {"volume_Å3_per_atom": 13.11, "density_g_per_cm3": 6.12, "band_gap_eV": 4.78, "least_direct_gap_eV": 4.78, "magnetic_order": "none"}, "measured": ["Measured at 298 K: a = 7.023 Å and c = 6.230 Å (Patwe et al., American Mineralogist, 2009; COD 9013518). The relaxed volume is 2.4% larger. In the measured cell, the relaxed fractional coordinates put every atom within 0.02 Å of its measured place."], "notes_on_the_results": {"notes": ["Relaxed LuVO₄: space group I4_1/amd, 12 atoms in the primitive cell, 13.11 Å³ per atom, 6.12 g/cm³", "Neighbours: Lu has 8 O (4 at 2.28 and 4 at 2.43 Å) [distorted LuO₈ triangular dodecahedron]. V has 4 O at 1.71 Å [VO₄ tetrahedron, angles 101 to 114°]. O has 1 V at 1.71 Å and 2 Lu at 2.28 and 2.43 Å. The shortest Lu–V distance is 3.13 Å, Lu–Lu 3.87 Å and V–V 3.87 Å.", "Formation energy: −3.292 eV per atom, from hcp Lu (space group P6_3/mmc, ferromagnetic in the lowest state that our search found in B3LYP, unlike the real metal), bcc V (space group Im-3m) and O₂ molecules.", "Magnetism: no moments.", "r²SCAN had relaxed the crystal to 12.75 Å³ per atom.", "Band gap (B3LYP): 4.78 eV, direct, at Γ. On this structure r²SCAN's gap is 3.34 eV, and direct."]}, "run_times": {"this_calculation": ["r²SCAN single point, 4 runs (12 atoms): from 7 s (4×4×4 k-mesh, spin-polarised) to 34 s (256 k-points) on 4 vCPUs, summing to 56 s.", "r²SCAN relaxation (12 atoms, 4×4×4 k-mesh, 5 steps): 8 s on 4 vCPUs (AMD EPYC 9R45).", "B3LYP relaxation (12 atoms, 3×3×3 k-mesh, 6 steps): 26 s on 16 vCPUs (Intel Xeon).", "r²SCAN single point with band energies, 2 runs (12 atoms, 4×4×4 k-mesh): 8 s (bands at 3 k-points) and 38 s (bands at 60 k-points) on 4 vCPUs.", "B3LYP single point (12 atoms, 32 k-points): 10 s on 16 vCPUs (AMD EPYC).", "Together these used 17 vCPU-minutes."]}}